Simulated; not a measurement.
{"formula": "Ti5Sn4", "space_group": "P6_3/mcm", "property": "magnetic ground state among collinear orders", "method": {"name": "r²SCAN", "program": "dft", "known_error": "On metals with no moment on V to Ni or in an f shell in our tests, it told rightly whether a magnet has a net moment or is an antiferromagnet in 4 of 7, gave moments to 7 of 18 that have no magnetic order, and made weak magnets' moments several times too large. Its competing phases and elements may have used any of our builds. Put on one zero, their energies agreed within 0.13 meV per atom in nine of ten, but about one magnetic run in fifty ended in another state."}, "notes": ["The moments are spins alone, and a site's is that within a sphere whose radius is about 0.4 of its atom's shortest bond.", "A label such as Ti1 counts that element's sites, in the structure's order."], "caution": "Some of these results are doubtful; see the notes after them.", "structure": {"cell": {"a": 8.352, "c": 5.674}, "sites": [["Ti", "4d", "1/3", "2/3", 0], ["Ti", "6g", 0.2823, 0, 0.25], ["Sn", "2b", 0, 0, 0], ["Sn", "6g", 0.6129, 0, 0.25]], "relaxed_in": "r²SCAN", "starting_structure": "a calculated one from the Open Quantum Materials Database"}, "values": {"magnetic_order": "ferromagnetic", "kind_of_order_is_decided_in_this_method": false, "net_moment_μB_per_formula_unit": 0.85, "magnetisation_T": 0.058, "site_moments_μB": {"Ti1": 0.5, "Ti2": -0.09}, "spin_polarisation_at_fermi_level_percent": -15, "with_spin_orbit": {"sizes_of_spin_moments_μB": {"Ti": {"from": 0.09, "to": 0.49}}, "net_spin_moment_μB_per_formula_unit": 0.83}, "without_it_on_the_same_k_points": {"sizes_of_spin_moments_μB": {"Ti": {"from": 0.09, "to": 0.49}}, "net_spin_moment_μB_per_formula_unit": 0.83}, "list_of_orders": [{"order": "parallel spins", "energy_meV_per_magnetic_atom": 0}, {"order": "spins opposed in half of the Ti1–Ti1 pairs at 2.84 Å, all of the Ti1–Ti2 pairs at 3.34 Å and none of the Ti2–Ti2 pairs at 4.08 Å", "energy_meV_per_magnetic_atom": 3.3}, {"order": "spins opposed in none of the Ti1–Ti1 pairs at 2.84 Å, all of the Ti1–Ti2 pairs at 3.34 Å and all of the Ti2–Ti2 pairs at 4.08 Å", "energy_meV_per_magnetic_atom": 3.5}]}, "ground_state": {"method": "r²SCAN", "program": "dft", "energy_above_hull_meV_per_atom": 18}, "notes_on_the_results": {"notes": ["The values with spin–orbit coupling rest on a further run, with no atom moved and the spins started along c. All the others leave it out. A first run with the coupling lost most or all of the spin moments, or their order, so the values with it are from a repeat, which started from larger moments and ended lower in energy.", "By their coarse meshes of k-points, the list's energies can be several meV off.", "The polarisation is averaged over about 0.1 eV, and is negative since it favours the minority spin.", "Learned potentials relaxed some other structures of this formula and put them higher, and DFT didn't calculate them, so one may still be lower.", "The magnetic order is undecided, since the lowest states are too close to rank with confidence. One of them has opposed spins and no net moment, and the values are for another. DFT often gives a metal weak moments that the real one lacks, so this one's may not be real.", "No state is clearly lower than this one, of those found from 14 collinear starts. The list's distances and energies, per magnetic atom, are from rougher runs with fewer k-points, on the structure relaxed from parallel spins. With the two compared states relaxed and with the full k-points, the best other state lies 0.2 meV per magnetic atom lower. That is so slight that parallel spins are shown by convention. The list leaves out further states, from +3.6 up. The atoms that count as magnetic here are 2/5 of the Ti."]}}